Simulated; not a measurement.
{"material": "amorphous Si₈₅Al₉B₆ oxynitride with 62% N", "family": "silicate glasses and oxynitrides", "design": {"base": "Si", "second": "B", "second_percent": 6, "third": "Al", "third_percent": 9, "fourth": null, "fourth_percent": 0, "nitrogen": 62}, "nominal_atomic_percent": {"Al": 3.64, "B": 2.43, "N": 36.89, "O": 22.61, "Si": 34.42}, "method": "One cell of this glass, which learned potentials quenched from the melt and DFT then relaxed. One cell's values scatter about the glass's. Springs kept the hot anions from pairing. So fast a quench leaves more disorder than a real glass has, and the composition may really crystallise or unmix. VASP then calculated the cells in r²SCAN+rVV10 at one k-point, without spin. A cell counts as relaxed if no force is over 0.15 eV/Å. A learned potential proposes how the ions follow a strain or a field, and directions in which it slides are pinned. That can leave one cell's modulus a fifth too high. The moduli are Voigt's averages, an upper bound. Neighbours are counted within 1.32 times the cation's usual distance to its three nearest anions, and their means are over the cations. The mean bond length averages each kind of bond's median. The formation energy is from the elements' crystals and molecules, whose runs had their own cutoff and k-meshes, with no correction. The electrons' responses are plain r²SCAN's. The spectrum is of independent electrons on a finer mesh, with the empty bands raised by HSE06's shift. Tauc's line is fitted where α is 30,000 to 200,000 per cm, and no gap is given where it ends well below the cells' lowest transitions. The index is at 633 nm, from ε∞ in a finite field, with that spectrum's dispersion.", "check_against_measurements": {"summary": "Against measurements on dense films and bulk glasses of oxides and oxynitrides, this method's mean error, and its root-mean-square error in a change, were: density 1% low and 5% (45 cases); Young's modulus 18% low and 21% (29 cases); index 1% high and 3% (34 cases); dielectric constant κ 3% low and 37% (76 cases); Tauc gap 13% low and 23% (31 cases, and 1 with no value). Over amorphous materials of all sorts, they were 1% high and 2% for 50 bond lengths, and 1% high and 13% for 53 coordination numbers. No formation energy or thermal conductivity was compared.", "properties": {"density": {"bar": "met", "least_change_taken_as_resolved": "12%"}, "Young's modulus": {"bar": "missed, with an error in a change of 21% (23% among films), against a bar of 11% and 64% for predicting no change", "least_change_taken_as_resolved": "26%"}, "refractive index": {"bar": "missed, with an error in a change of 4.1% among films, against a bar of 3.5% and 19% for predicting no change", "least_change_taken_as_resolved": "7%"}, "dielectric constant κ": {"bar": "missed, with an error in a change of 37% (45% among films), against a bar of 15% and 90% for predicting no change", "least_change_taken_as_resolved": "57%"}, "Tauc gap": {"bar": "missed, with an error in a change of 23%, against a bar of 9% and 39% for predicting no change", "least_change_taken_as_resolved": "26%"}, "mean bond length": {"bar": "missed, with an error in a change of 2.7% among films, against a bar of 2% and 22% for predicting no change", "least_change_taken_as_resolved": "4%"}, "mean coordination number": {"bar": "missed, with an error in a change of 13% (15% among films), against a bar of 10% and 69% for predicting no change", "least_change_taken_as_resolved": "17%"}}}, "caution": "Some of these results are doubtful; see the notes after them.", "atoms_in_the_cell": {"Al": 4, "B": 2, "N": 36, "O": 23, "Si": 34}, "density_g_per_cm3": 2.845, "youngs_modulus_gpa": 181.143, "mean_coordination": 3.975, "mean_bond_length_angstrom": 1.707, "formation_energy_ev_per_atom": -1.726, "static_dielectric_constant": 6.88, "refractive_index": 1.836, "tauc_gap_ev": 5.101, "bulk_modulus_gpa": 122.24, "shear_modulus_gpa": 72.282, "electronic_dielectric_constant": 3.295, "hse06_gap_between_levels_at_gamma_ev": 4.253, "failures": [], "structure_from_the_learned_potential": {"cubic_cell_side_angstrom": 10.467, "positions_angstrom": {"Al": [[9.155, 0.259, 1.884], [5.849, 5.789, 4.831], [2.536, 6.764, 5.374], [9.626, 2.459, 4.688]], "B": [[7.058, 1.494, 3.667], [4.932, 7.595, 2.51]], "N": [[5.66, 4.012, 5.183], [4.454, 2.375, 0.892], [7.561, 0.439, 2.763], [5.883, 1.708, 6.543], [9.347, 5.853, 7.683], [3.657, 3.416, 3.447], [4.518, 1.037, 8.795], [9.338, 3.861, 1.73], [3.286, 8.575, 9.709], [5.319, 7.532, 1.079], [5.383, 6.361, 3.107], [10.27, 1.359, 3.088], [9.365, 8.889, 1.701], [7.619, 3.772, 7.129], [7.764, 8.149, 3.866], [5.539, 1.463, 3.748], [5.656, 8.567, 8.714], [9.601, 4.22, 5.289], [7.977, 8.287, 7.057], [1.787, 10.113, 7.252], [1.978, 8.252, 1.616], [5.382, 10.168, 0.202], [0.239, 1.231, 5.548], [3.417, 3.082, 6.762], [6.323, 9.698, 5.168], [9.857, 6.4, 3.265], [0.793, 6.367, 5.717], [0.673, 9.098, 9.964], [7.801, 2.2, 4.644], [6.739, 6.063, 8.475], [9.906, 10.223, 7.858], [7.607, 6.139, 5.435], [2.079, 9.901, 4.206], [8.715, 8.193, 9.387], [10.336, 6.534, 0.67], [7.607, 5.628, 1.368]], "O": [[1.452, 4.848, 7.858], [1.053, 2.234, 7.982], [10.074, 9.268, 4.185], [3.154, 8.197, 6.122], [2.702, 0.325, 0.561], [1.285, 7.454, 8.056], [4.273, 8.692, 3.036], [5.063, 4.943, 0.5], [6.52, 3.259, 2.119], [1.473, 2.957, 1.653], [7.528, 3.691, 9.982], [2.279, 5.383, 1.888], [5.367, 3.545, 8.718], [3.904, 0.319, 5.863], [4.001, 6.481, 8.128], [2.27, 6.214, 10.112], [7.332, 0.186, 8.566], [9.681, 1.423, 0.649], [5.613, 7.285, 6.15], [1.185, 4.298, 3.91], [3.619, 5.429, 5.397], [2.994, 3.497, 9.411], [2.31, 7.145, 3.75]], "Si": [[7.689, 3.907, 1.141], [8.426, 9.499, 8.195], [7.063, 9.638, 3.698], [2.72, 9.705, 5.861], [10.393, 2.446, 1.7], [9.374, 8.099, 3.259], [6.807, 2.951, 5.832], [1.579, 6.587, 1.082], [7.245, 7.852, 5.579], [5.948, 6.002, 1.501], [0.511, 6.041, 7.308], [5.368, 0.615, 5.287], [2.143, 9.287, 0.29], [2.616, 8.581, 3.182], [0.509, 0.195, 4.212], [4.405, 3.671, 10.22], [6.915, 4.309, 8.586], [4.922, 8.562, 10.301], [5.493, 7.123, 7.801], [2.18, 3.417, 7.955], [3.981, 3.874, 5.204], [5.804, 10.3, 8.959], [0.57, 0.901, 7.138], [0.764, 9.189, 8.256], [4.689, 2.245, 7.598], [5.0, 2.625, 2.599], [4.167, 0.897, 0.076], [8.516, 5.028, 6.308], [8.217, 7.006, 8.239], [9.317, 5.65, 1.79], [0.095, 5.389, 4.515], [2.786, 7.159, 8.951], [9.823, 8.166, 0.235], [2.203, 3.992, 2.698]]}}, "structure_relaxed_by_dft": {"cubic_cell_side_angstrom": 10.452, "positions_angstrom": {"Al": [[9.142, 0.255, 1.871], [5.796, 5.782, 4.85], [2.552, 6.75, 5.369], [9.611, 2.46, 4.681]], "B": [[7.055, 1.498, 3.651], [4.929, 7.583, 2.51]], "N": [[5.656, 3.995, 5.19], [4.442, 2.377, 0.893], [7.553, 0.439, 2.751], [5.874, 1.692, 6.542], [9.326, 5.854, 7.666], [3.654, 3.403, 3.44], [4.501, 1.047, 8.789], [9.333, 3.85, 1.722], [3.272, 8.566, 9.689], [5.323, 7.519, 1.074], [5.379, 6.35, 3.111], [10.254, 1.355, 3.081], [9.359, 8.875, 1.702], [7.616, 3.761, 7.12], [7.761, 8.136, 3.86], [5.536, 1.451, 3.747], [5.639, 8.559, 8.691], [9.58, 4.222, 5.276], [7.957, 8.29, 7.044], [1.775, 10.1, 7.237], [1.98, 8.236, 1.615], [5.366, 10.153, 0.2], [0.256, 1.248, 5.54], [3.407, 3.086, 6.75], [6.314, 9.667, 5.152], [9.856, 6.39, 3.258], [0.81, 6.347, 5.708], [0.664, 9.083, 9.951], [7.795, 2.186, 4.64], [6.721, 6.053, 8.462], [9.884, 10.224, 7.856], [7.568, 6.139, 5.442], [2.081, 9.893, 4.195], [8.699, 8.189, 9.37], [10.321, 6.521, 0.658], [7.6, 5.612, 1.365]], "O": [[1.452, 4.85, 7.851], [1.046, 2.233, 7.984], [10.063, 9.255, 4.199], [3.145, 8.185, 6.126], [2.691, 0.321, 0.577], [1.275, 7.447, 8.041], [4.279, 8.694, 3.028], [5.056, 4.94, 0.5], [6.523, 3.229, 2.113], [1.481, 2.939, 1.64], [7.522, 3.681, 9.964], [2.275, 5.371, 1.888], [5.36, 3.543, 8.705], [3.895, 0.32, 5.856], [3.988, 6.463, 8.116], [2.266, 6.197, 10.091], [7.309, 0.2, 8.558], [9.68, 1.41, 0.636], [5.585, 7.278, 6.137], [1.184, 4.272, 3.902], [3.659, 5.434, 5.376], [2.995, 3.494, 9.393], [2.327, 7.138, 3.751]], "Si": [[7.684, 3.895, 1.14], [8.406, 9.498, 8.18], [7.062, 9.619, 3.682], [2.709, 9.691, 5.854], [10.384, 2.438, 1.69], [9.368, 8.089, 3.257], [6.802, 2.935, 5.829], [1.578, 6.574, 1.078], [7.212, 7.86, 5.566], [5.941, 5.994, 1.508], [0.502, 6.031, 7.294], [5.363, 0.605, 5.286], [2.13, 9.271, 0.29], [2.624, 8.573, 3.175], [0.512, 0.2, 4.21], [4.403, 3.666, 10.204], [6.912, 4.303, 8.57], [4.912, 8.547, 10.285], [5.477, 7.115, 7.788], [2.174, 3.416, 7.946], [3.981, 3.858, 5.192], [5.783, 10.288, 8.947], [0.563, 0.906, 7.131], [0.754, 9.184, 8.249], [4.675, 2.238, 7.585], [4.992, 2.606, 2.596], [4.15, 0.898, 0.081], [8.491, 5.031, 6.29], [8.197, 7.004, 8.221], [9.309, 5.64, 1.782], [0.105, 5.377, 4.505], [2.774, 7.15, 8.934], [9.808, 8.156, 0.233], [2.205, 3.974, 2.689]]}}, "notes_on_the_results": {"known_limit": "Over the 6 cells of amorphous Si₈₅Al₉B₆ oxynitride with 62% N, 2 of the 15 B atoms have only two neighbours. The learned potential's fast quench often leaves such atoms, so boron's coordination here, and the properties that depend on it, needn't be a real glass's."}, "run_times": ["melt and quench on the learned potential PET-MAD-S 1.6 (with VASP's single points, to correct its pressure), 6 runs (99 to 101 atoms): 5,025 to 6,547 s each on 4 vCPUs (AMD EPYC).", "r²SCAN+rVV10 relaxation in VASP, 6 runs (99 to 101 atoms): 244 to 641 s each on 16 vCPUs (AMD EPYC).", "r²SCAN response to a field in VASP, 4 runs (99 to 101 atoms): 540 to 1,094 s each on 16 vCPUs (AMD EPYC, Intel Xeon).", "r²SCAN+rVV10 force constants in VASP, 4 runs (99 to 101 atoms): 472 to 533 s each on 16 vCPUs (AMD EPYC).", "r²SCAN+rVV10 elastic constants in VASP, 6 runs (99 to 101 atoms): 588 to 836 s each on 16 vCPUs (AMD EPYC, Intel Xeon).", "HSE06 levels in VASP, 4 runs (99 to 101 atoms): 67 to 133 s each on 16 vCPUs (AMD EPYC).", "r²SCAN optical spectrum in VASP, 4 runs (99 to 101 atoms): 553 to 647 s each on 16 vCPUs (AMD EPYC, Intel Xeon)."]}